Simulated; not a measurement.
{"formula": "BaYAgSe3", "space_group": "Cmcm", "property": "point defect", "of": {"defect": "Se vacancy", "site": ["Se", "8f", 0, 0.3629, 0.0494]}, "method": {"name": "r²SCAN+rVV10 supercell at one k-point, searched from several starting structures in PBEsol, corrected for its size, and set against HSE06's band edges", "program": "VASP 6.6.1, with our DFT code for the band edges and the permittivity, and pydefect 0.10.1 for the correction", "known_error": "Seven anion vacancies' levels were 0.6 eV from measured ones on average; formation energies were 0.5 eV off for Schottky and Frenkel pairs, nearly all in halides, and a like calculation of neutral oxygen vacancies was 0.8 eV off."}, "notes": ["Charges from +2 to 0 were calculated, in a supercell of 48 atoms whose images lie 9.5 Å apart. There, at one mean-value k-point, away from Γ, VASP relaxed seven defect structures with PBEsol, and then, with r²SCAN+rVV10, the best at each charge that the defect held. A relaxation stops, often at its first step in the second functional, once it is predicted to gain under 4 meV more in the first or 8 meV in the second, and that gain is counted. One that runs out of steps may have up to 50 meV left. The size correction (after Kumagai and Oba) uses a static permittivity of 12.8 to 16.5 by axis. Of two sites it is on the one that is lowest at a charge of +2, by 0.33 eV in PBEsol. Its other charges were started only there, and on another site its levels may differ.", "The remaining notes are on the crystal's structure and ground state.", "r²SCAN+rVV10 puts Cu's and Ag's filled d levels too high, so such a compound's gap is typically 0.6 to 1.1 eV too narrow, and can close."], "caution": "Some of these results are doubtful; see the notes after them.", "values": {"host_band_gap_eV": 2.07, "stable_charges": [2, 1, 0], "further_charges_may_be_stable": true, "transition_levels": [{"charges": "+2/+1", "above_valence_band_eV": 0.67, "below_conduction_band_eV": 1.41}, {"charges": "+1/0", "above_valence_band_eV": 1.03, "below_conduction_band_eV": 1.04}], "formation_energy_with_fermi_level_at_valence_band_top_eV": {"+2": 1.01, "+1": 1.68, "0": 2.71}, "formation_energy_with_fermi_level_in_mid_gap_eV": 2.71, "growth_for_these_energies": {"favours_the_defect": "most", "chemical_potentials_from_elements_at_0_K_eV": {"Se": -0.74}, "in_equilibrium_with": ["elemental Ag", "solid BaSe from the Materials Project", "solid BaY₂Se₄ from the Materials Project"]}, "opposite_growth": {"chemical_potentials_from_elements_at_0_K_eV": {"Se": -0.01}, "in_equilibrium_with": ["solid BaY₂Se₄ from the Materials Project", "solid BaSe₃ from the Materials Project", "solid AgSe₂ (structure by analogy)"], "adds_to_formation_energy_eV": 0.73}, "unpaired_electrons": {"+2": 0, "+1": 1, "0": 0}, "capture_of_a_carrier": {"charge_before": 1, "captures": "electron", "zero_phonon_line_eV": 1.04, "relaxation_energy_eV": 0.52, "mean_phonon_energy_meV": 15, "huang_rhys_factor": 35.5, "classical_barrier_to_nonradiative_capture_eV": 0.13, "emission_peak_if_radiative_eV": 0.52, "emission_width_at_300_K_eV": 0.39}}, "structure": {"cell": {"a": 4.253, "b": 14.098, "c": 10.678}, "sites": [["Ag", "4c", 0, 0.4682, 0.25], ["Ba", "4c", 0, 0.7503, 0.25], ["Y", "4a", 0, 0, 0], ["Se", "4c", 0, 0.0787, 0.25], ["Se", "8f", 0, 0.3629, 0.0494]], "relaxed_in": "r²SCAN+rVV10", "starting_structure": "a measured one from the Crystallography Open Database"}, "ground_state": {"method": "r²SCAN+rVV10", "program": "our DFT code", "energy_above_hull_meV_per_atom": 0, "magnetic_order": "none"}, "notes_on_the_results": {"notes": ["Aligned by the mean electrostatic potential, HSE06's valence-band top lies 0.32 eV below r²SCAN+rVV10's, and its conduction-band bottom 0.15 eV above r²SCAN+rVV10's, whose gap is 1.60 eV with the supercell's settings. Unless it is said below, a deep level stays put while those edges move, so its depth changes by that edge's shift.", "At a charge of +2, its nearest Ag (at first 2.61 Å away) moves about 0.3 Å outwards, and its 2 nearest Y (at first 2.92 Å away) move about 0.35 Å outwards. At a charge of +1, with one unpaired electron and 57% of the atoms' spin on one Ag and two Y, its nearest Ag (at first 2.61 Å away) moves about 0.45 Å inwards, and its 2 nearest Y (at first 2.92 Å away) move about 0.2 Å outwards. At a charge of 0, its nearest Ag (at first 2.61 Å away) moves about 0.85 Å inwards, and its 2 nearest Y (at first 2.92 Å away) move about 0.05 Å outwards.", "At a charge of +1 the defect can capture an electron from the conduction-band bottom, which frees 1.04 eV. The atoms then move, by 5.0 amu^½ Å in mass-weighted distance, and give 0.52 eV to phonons, so the emission peaks at 0.52 eV. Of that relaxation, 0.16 eV is the correction for the cell's size, mostly for the ions' polarisation beyond it. The motion and its forces are only those within the cell. By the forces that set off that motion, the phonons' mean energy is 15 meV, and so the Huang–Rhys factor is 35. That makes the band 0.21 eV wide at half its height in the cold, and 0.39 eV at 300 K. The two states' parabolas cross 0.13 eV up, which is the classical barrier to capture without light. Any error in HSE06's gap passes into these energies. Stiff modes rule the phonons' mean energy, so the Huang–Rhys factor is a lower bound. In our tests in GaN, this method's emission peaks were 0.15 to 0.9 eV too low.", "No run was made at a negative charge, since the search stops where PBEsol shows no level of the defect's own for more electrons, so such a state isn't ruled out."]}, "run_times": {"this_property": ["Our DFT code, r²SCAN single point, 2 runs (12 atoms): 15 s (48 k-points) and 25 s (144 k-points) on 4 vCPUs (AMD EPYC).", "Our DFT code, r²SCAN single point with band energies (12 atoms, 48 k-points, bands at 52 k-points): 10 s on 16 vCPUs (AMD EPYC).", "Our DFT code, r²SCAN single point with band energies, 2 runs (12 atoms): 11 s (48 k-points, bands at 8 k-points) and 13 s (81 k-points, bands at 4 k-points) on 4 vCPUs (AMD EPYC).", "Our DFT code, HSE06 single point (12 atoms, 48 k-points): 1.8 min on 16 vCPUs (AMD EPYC).", "Our DFT code, r²SCAN DFPT Γ-point phonons, permittivity and Born charges with their ground state (12 atoms, 81 k-points, further k-points of its own for the field's response): 76 s on 16 vCPUs (AMD EPYC).", "pydefect, finite-size charge corrections, 8 runs: 2 to 3 s each on 4 vCPUs, summing to 17 s.", "Its runs, timed or not, include those on the perfect crystal, and any on an element, but not those behind its hull of competing phases."]}}